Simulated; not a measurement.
{"formula": "Ba3Ir(CN)3", "space_group": "P6_3/m", "property": "band gap", "method": {"name": "HSE06, without phonons or spin–orbit coupling, but for the values that name the coupling", "program": "dft", "known_error": "In our tests on nine compounds of Pd, Pt or Ir without moments, none an oxide, fluoride or chloride, HSE06 missed the measured gap by 0.3 eV on average, either way."}, "notes": ["In our tests on eight semiconductors of Ru or Ir, HSE06's gaps were 0.3 eV wider than measured on average, and r²SCAN's were the nearer in six.", "HSE06's band edges were sought on its k-mesh, at points where the ground state's bands lie at or near their edges, and where its own levels pointed to a narrower gap. So a place that symmetry doesn't fix is usually taken from those bands, and is only rough.", "The change that spin–orbit coupling makes to the gap is from HSE06 made self-consistent with it.", "Coordinates of k are in the reciprocal axes of the conventional cell."], "structure": {"cell": {"a": 9.267, "c": 5.793}, "sites": [["Ba", "6h", 0.3757, 0.0715, 0.25], ["Ir", "2c", "1/3", "2/3", 0.25], ["C", "6h", 0.1477, 0.6994, 0.25], ["N", "6h", 0.0303, 0.7262, 0.25]], "relaxed_in": "r²SCAN", "starting_structure": "a calculated one from the Materials Project"}, "values": {"band_gap_eV": 1.14, "gap_type": "indirect", "valence_top_at": "H", "conduction_bottom_at": "Γ", "least_direct_gap_eV": 1.71, "least_direct_gap_at": "near k = (0, 0, 0.3)", "band_gap_with_spin_orbit_eV": 1.14, "least_direct_gap_with_spin_orbit_eV": 1.72}, "ground_state": {"method": "r²SCAN", "program": "dft", "energy_above_hull_meV_per_atom": 0, "band_gap_eV": 0.69, "band_gap_with_spin_orbit_eV": 0.69, "magnetic_order": "none"}, "run_times": {"this_property": ["HSE06 single point with band energies, 2 runs (20 atoms, bands at 2 k-points): 17 s (12 k-points) and 28 s (45 k-points) on 16 vCPUs (AMD EPYC).", "HSE06 single point (20 atoms, 45 k-points): 98 s on 16 vCPUs (AMD EPYC).", "HSE06+SOC single point with band energies (20 atoms, 12 k-points, bands at 2 k-points): 57 s on 32 vCPUs (AMD EPYC).", "Together these used 69 vCPU-minutes."]}}